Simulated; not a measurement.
{"formula": "La2RhZn3", "space_group": "Pmm2", "property": "plasma frequency and Fermi velocity", "method": {"name": "r²SCAN", "program": "The DFT code and BoltzTraP2 26.3.1", "known_error": "In our tests on 28 metals, its plasma frequencies missed the measured ones by 13% in the median and were mostly too high, most of all in the magnets Fe and FeSn, at 1.7 and 2.6 times the measured."}, "notes": ["BoltzTraP2 interpolated the bands from 648 irreducible k-points. The sums over the Fermi surface are at 300 K, without spin–orbit coupling. The plasma frequency is Drude's, unscreened. All electrons are taken to have one mean free path λ, which isn't calculated. Correlations that make electrons heavier are left out."], "structure": {"cell": {"a": 3.952, "b": 4.512, "c": 7.577}, "sites": [["La", "1a", 0, 0, 0], ["La", "1b", 0, 0.5, 0.4545], ["Rh", "1c", 0.5, 0, 0.2954], ["Zn", "1c", 0.5, 0, 0.6394], ["Zn", "1d", 0.5, 0.5, 0.1339], ["Zn", "1d", 0.5, 0.5, 0.7998]], "relaxed_in": "r²SCAN", "starting_structure": "a calculated one from the Alexandria database"}, "values": {"plasma_frequency_eV": 3.6, "rms_fermi_velocity_1e5_m_per_s": 3.91, "resistivity_times_mean_free_path_1e-16_ohm_m2": 16.1, "lowest_plasma_frequency_eV": 3.46, "highest_plasma_frequency_eV": 3.76, "resistivity_times_mean_free_path_along_best_axis_1e-16_ohm_m2": 14.0, "resistivity_times_mean_free_path_along_worst_axis_1e-16_ohm_m2": 18.3}, "ground_state": {"method": "r²SCAN", "program": "dft", "energy_above_hull_meV_per_atom": 40, "magnetic_order": "none"}, "notes_on_the_results": {"notes": ["The plasma frequency is 3.76 eV along a, 3.58 along c and 3.46 along b, with a root mean square of 3.60. On their own k-mesh, these sums have 0.73 states per eV and atom at the Fermi level.", "The resistivity times λ is 14.0 × 10⁻¹⁶ Ω m² along a, 16.5 along b and 18.3 along c, with a harmonic mean of 16.1."]}, "run_times": {"this_property": ["r²SCAN single point with band energies (6 atoms, 336 k-points, bands at 108 k-points): 26 s on 4 vCPUs (AMD EPYC).", "r²SCAN single point with band energies, 4 runs (6 atoms, 336 k-points): from 12 s (bands at 258 k-points) to 16 s (bands at 320 k-points) on 16 vCPUs (AMD EPYC), summing to 53 s.", "BoltzTraP2, band interpolation and Boltzmann transport, 3 runs (6 atoms, 6 bands): from 3 s (258 irreducible k-points) to 5 s (108 irreducible k-points) on 4 vCPUs (AMD EPYC), summing to 12 s.", "Together these used 17 vCPU-minutes."]}}